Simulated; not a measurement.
{"title": "On HfF₄(-111), HCl hands one Cl to one Hf atom, and leaves with one of the surface's halogen atoms", "sort": "barrier of a ligand exchange", "process": "A model of a step in thermal atomic layer etching. Materials and reagents are varied systematically, so this pair needn't be a known or workable etch.", "equation": "F* + HCl → Cl* + HF", "notation": "A star marks what is bound to the surface. Each gas is the one written molecule, though some would condense or form dimers, as those of Al and Ga do strongly.", "surface": "HfF₄(-111). The reacting atom is one of the top Hf atoms, chosen for its low coordination. It starts with 6 F as neighbours, of which 2 F are terminal. Only paths that hand the ligand to that atom were searched.", "series": [{"series": "On fluorides and fluorinated surfaces, HCl hands one Cl to a metal atom, and leaves with one of the surface's halogen atoms", "what_changes": "the surface", "here": "HfF₄(-111)"}, {"series": "On surfaces of HfF₄, HCl hands one Cl to a metal atom, and leaves with one of the surface's halogen atoms", "what_changes": "the face or the site", "here": "HfF₄(-111)"}, {"series": "On HfF₄(-111), a reagent hands one Cl to one Hf atom, and leaves with one of the surface's halogen atoms", "what_changes": "the reagent", "here": "HCl"}, {"series": "On HfF₄(-111), HL hands one L to one Hf atom, and leaves with one of the surface's halogen atoms", "what_changes": "the ligand L", "here": "Cl"}], "method": {"slab": "The slab was cut from the crystal, at r²SCAN+rVV10's lattice, as a stoichiometric and nonpolar one whose ending the learned potential PET-MAD chose. Both its sides were relaxed in r²SCAN+rVV10 before its lowest atoms were held. For this record DFT relaxed all but the 69 held atoms of the slab's 195 (Hf₃₉F₁₅₆), in a periodic cell of 12.51 by 15.25 Å at 111° (1.78 nm²) that is 30 Å high.", "dft": "Plane-wave PAW DFT, with a cutoff of 570 eV (around which the plane waves fade out), the Γ point alone, Gaussian smearing of 0.02 eV and a dipole correction. Each gas is one molecule in a box, at the same cutoff. Structures were converged on r²SCAN+rVV10's own forces, to 0.03 eV/Å unless a doubt says otherwise, by our optimiser, in which a learned potential only chooses the next point. Each energy is then a single point with a search for lower electronic states, magnetic ones included. The values in HSE06-D3(BJ), rev-vdW-DF2, RPBE and ωB97M-V are such single points on r²SCAN+rVV10's structures, and not those methods' own minima or saddles. RPBE has no dispersion term, so can put a state that dispersion binds, as it does a large adsorbed molecule, far too high.", "search": "Paths were searched with the potential PET-MAD (PET-MAD-S 1.6, learned from r²SCAN without spin), with D3(BJ) added. From 14 choices of reacting atoms it relaxed 214 poses with the bonds half made, tried to climb from 36 of them to saddles, and drove the bonds from 20 other starts, and found 45 paths, repeats included. The choices were of these sorts: H goes to a terminal F of the same Hf atom; H goes to a bridging F of the same Hf atom; H goes to a terminal F that isn't bonded to that Hf atom; H goes to a bridging F that isn't bonded to that Hf atom. 2 of the lowest paths were then tried in DFT. The record gives one that runs downhill from the gas if there is one, and otherwise the lowest, preferring those without side reactions. Each saddle has a negative curvature in DFT, and was followed down on both sides. A lower path, or another reaction altogether, may exist. Any barrier between the gas and the path's start wasn't searched for in DFT. Where a path's products lie above its saddle, it was ranked mostly by their energy in the potential. The potential also searched for deeper bound states, from about 30 starts in which the ligand had already passed.", "zero_point_terms": "They are harmonic, from the vibrations of 9 atoms at and around the reacting bonds, with all the others held.", "warnings": "The optimiser's points go through the program's interface for dynamics, which can warn of a trajectory's energy whenever the search jumps to an unrelated structure. A real change of electronic state at a given structure shows against its single point, and is then listed as a doubt."}, "known_errors": ["This sort missed our check against the temperatures at which chlorosilanes begin to exchange Cl for F on fluoride powders, which tests only an order. Over 14 cases, the path's highest point over the free reagent in r²SCAN+rVV10 put 16 of 22 like pairs (73%) in the measured order, where the mark was 75% and chance gives 50%. No other reagent or sort of surface was tested. Si(CH₃)₄, which doesn't react, lay above SiCl₄ on 5 of the 5 fluorides that have both values, where the mark was 5 of 6. No single step's measured barrier was found.", "A search with twice the effort and another seed led DFT to a highest saddle or a product over 0.1 eV lower in 8 of 28 repeated cases (by up to 1.19 eV), and to another sort of outcome in 3. On bare oxides alone, it found a lower one in 4 of 7. A finer k-mesh changed 14 cases' energies by 0.003 eV on average (0.4% of their mean size), and by at most 0.01.", "Molecules and crystals passed our check of the changes between like cases, against measured or tabulated enthalpies, which include the vibrations that these energies lack. r²SCAN+rVV10's mean errors, with their shares of the enthalpies' mean size, were 0.17 eV (5%) for 19 sublimations of halides, 0.10 eV (9%) for 13 gaseous dimers and adducts, 0.31 eV (33%) for 9 gas reactions that each exchange two to four F for Cl (half of it from InF₃ alone) and 0.33 eV (35%) for 4 reactions that form gaseous acetylacetonates. In the first two groups its values mostly lie above the enthalpies. On r²SCAN+rVV10's structures the four shares were 4, 8, 50 and 52% in HSE06-D3(BJ); 11, 10, 39 and 46% in rev-vdW-DF2; 43, 42, 41 and 53% in RPBE; 4, 5, 35 and 24% in ωB97M-V.", "Energies are electronic ones, extrapolated to no smearing, with no zero-point, thermal or entropy terms and no spin–orbit coupling. They hold for this slab and coverage, and the slab's size wasn't varied for this case."], "doubts": ["Some of these results are doubtful; see the notes after them."], "reacting_bonds": {"site_and_mechanism": "H goes to a terminal F of the same Hf atom", "bonds_to_form": ["Cl197–Hf13", "H196–F175"], "bonds_to_break": ["H196–Cl197"], "bonds_free_to_break_or_stay": ["F175–Hf13"]}, "outcome": "One saddle was found on the path. This path's largest rise is from the adsorbed complex to the products apart. Off this path, a larger rise is the leaving molecule's desorption (with any later settling of the surface), after the exchange, from the most strongly bound state that a separate search found.", "values": [{"quantity": "barrier", "definition": "The energy of the saddle less that of the adsorbed complex. The path itself starts 0.23 eV above the latter, and no barrier between those two was calculated.", "eV": {"r²SCAN+rVV10": 0.41, "HSE06-D3(BJ)": 0.43, "rev-vdW-DF2": 0.35, "RPBE": -0.01, "ωB97M-V": 0.52}, "agreement": "The slab's 4 methods with dispersion span 0.17 eV, or 41% of r²SCAN+rVV10's value.", "zero_point_term_to_add_eV": {"r²SCAN+rVV10": -0.05}}, {"quantity": "saddle's energy from the gas", "definition": "The energy of the saddle less that of the reactants apart. It's negative where the saddle lies below the gas's level.", "eV": {"r²SCAN+rVV10": -0.11, "HSE06-D3(BJ)": 0.01, "rev-vdW-DF2": 0.02, "RPBE": 0.45, "ωB97M-V": 0.05}, "agreement": "The slab's 4 methods with dispersion disagree on the sign, and span 0.16 eV, or 145% of r²SCAN+rVV10's value. RPBE, without dispersion, has the opposite sign to r²SCAN+rVV10.", "zero_point_term_to_add_eV": {"r²SCAN+rVV10": 0.02}}, {"quantity": "reverse barrier", "definition": "The energy of the saddle less that of the path's end.", "eV": {"r²SCAN+rVV10": 0.11, "HSE06-D3(BJ)": 0.16, "rev-vdW-DF2": 0.07, "RPBE": 0.07, "ωB97M-V": 0.19}, "agreement": "The slab's 4 methods with dispersion span 0.12 eV, or 109% of r²SCAN+rVV10's value.", "zero_point_term_to_add_eV": {"r²SCAN+rVV10": -0.09}}, {"quantity": "largest rise", "definition": "Each method's own largest rise from one state to a later one, between the reactants and the products, among the path's states that it calculated. In r²SCAN+rVV10 it's from the adsorbed complex to the products apart.", "eV": {"r²SCAN+rVV10": 0.74, "HSE06-D3(BJ)": 0.55, "rev-vdW-DF2": 0.57, "RPBE": 0.47, "ωB97M-V": 0.68}, "agreement": "The slab's 4 methods with dispersion span 0.19 eV, or 26% of r²SCAN+rVV10's value.", "zero_point_term_to_add_eV": {"r²SCAN+rVV10": -0.02}}, {"quantity": "adsorption energy", "definition": "The energy of the adsorbed complex less that of the reactants apart. It's negative where the gas binds, before it reacts. Only places near the reacting sites were searched.", "eV": {"r²SCAN+rVV10": -0.52, "HSE06-D3(BJ)": -0.42, "rev-vdW-DF2": -0.33, "RPBE": 0.47, "ωB97M-V": -0.47}, "agreement": "The slab's 4 methods with dispersion agree on the sign, and span 0.19 eV, or 37% of r²SCAN+rVV10's value. RPBE, without dispersion, has the opposite sign to r²SCAN+rVV10.", "zero_point_term_to_add_eV": {"r²SCAN+rVV10": 0.07}}, {"quantity": "reaction energy", "definition": "The energy of the products apart less that of the reactants apart. It's negative where the step releases energy. The surface after was relaxed from this path's end, and may not be in its lowest form.", "eV": {"r²SCAN+rVV10": 0.22, "HSE06-D3(BJ)": 0.13, "rev-vdW-DF2": 0.24, "RPBE": 0.3, "ωB97M-V": 0.21}, "agreement": "The slab's 4 methods with dispersion agree on the sign, and span 0.11 eV, or 50% of r²SCAN+rVV10's value. RPBE, without dispersion, has the same sign as r²SCAN+rVV10.", "zero_point_term_to_add_eV": {"r²SCAN+rVV10": 0.05}}, {"quantity": "reaction energy before anything leaves", "definition": "The energy of the path's end less that of the reactants apart.", "eV": {"r²SCAN+rVV10": -0.23, "HSE06-D3(BJ)": -0.15, "rev-vdW-DF2": -0.05, "RPBE": 0.38, "ωB97M-V": -0.15}, "agreement": "The slab's 4 methods with dispersion agree on the sign, and span 0.18 eV, or 78% of r²SCAN+rVV10's value. RPBE, without dispersion, has the opposite sign to r²SCAN+rVV10.", "zero_point_term_to_add_eV": {"r²SCAN+rVV10": 0.11}}, {"quantity": "desorption energy of what leaves", "definition": "The energy of the products apart less that of the path's end. It includes the surface's relaxation afterwards, and no barrier to it was searched for.", "eV": {"r²SCAN+rVV10": 0.44, "HSE06-D3(BJ)": 0.28, "rev-vdW-DF2": 0.29, "RPBE": -0.08, "ωB97M-V": 0.36}, "agreement": "The slab's 4 methods with dispersion agree on the sign, and span 0.16 eV, or 36% of r²SCAN+rVV10's value. RPBE, without dispersion, has the opposite sign to r²SCAN+rVV10.", "zero_point_term_to_add_eV": {"r²SCAN+rVV10": -0.06}}, {"quantity": "energy of the deepest bound state that a separate search found", "definition": "From the reactants apart. The potential proposed it, and DFT relaxed it. The way into it wasn't calculated. In it the exchange is done, and the molecule that is to leave is still adsorbed. It has the bonds Hf13–F175 2.15, Hf13–Cl197 2.33 and F175–H196 1.03 Å.", "eV": {"r²SCAN+rVV10": -0.63, "HSE06-D3(BJ)": -0.54, "rev-vdW-DF2": -0.41, "RPBE": 0.16, "ωB97M-V": -0.52}, "agreement": "The slab's 4 methods with dispersion agree on the sign, and span 0.22 eV, or 35% of r²SCAN+rVV10's value. RPBE, without dispersion, has the opposite sign to r²SCAN+rVV10."}, {"quantity": "rise from that state", "definition": "The energy of the leaving gas and the surface after the step, less that state's. It is the leaving molecule's desorption (with any later settling of the surface), after the exchange, from the most strongly bound state that a separate search found. It matters only if the molecule reaches that state. The other values count from the path's own states.", "eV": {"r²SCAN+rVV10": 0.85, "HSE06-D3(BJ)": 0.68, "rev-vdW-DF2": 0.64, "RPBE": 0.14, "ωB97M-V": 0.73}, "agreement": "The slab's 4 methods with dispersion span 0.21 eV, or 25% of r²SCAN+rVV10's value."}], "rate_constants": {"about": "log₁₀ of rates in s⁻¹ over one saddle at one site, by harmonic transition-state theory. Each takes its method's energies, and r²SCAN+rVV10's quantum vibrations of the atoms that the zero-point terms cover, with those under 50 cm⁻¹ raised to that. The spread is that of the methods with dispersion. It isn't the whole error, since tunnelling, other paths, anharmonic motion and the other atoms' entropy are left out. None is given where a barrier is too low for the theory, or from a molecule that the method binds by under 3kT. They haven't been checked against measurements, and aren't rates of growth or etching.", "tables": [{"of": "From the gas over the saddle. It's for a free site and an ideal gas at 1 Torr, and holds while adsorbed molecules mostly desorb again. None is given where they would mostly fill the site. The products lie above this saddle, so the whole step can be far slower.", "rates": [{"celsius": 150, "log10_per_second": {"r²SCAN+rVV10": 3.5, "HSE06-D3(BJ)": 2.1, "rev-vdW-DF2": 2.0, "RPBE": -3.2, "ωB97M-V": 1.6}, "spread_in_decades": 1.9}, {"celsius": 250, "log10_per_second": {"r²SCAN+rVV10": 3.3, "HSE06-D3(BJ)": 2.1, "rev-vdW-DF2": 2.0, "RPBE": -2.2, "ωB97M-V": 1.8}, "spread_in_decades": 1.5}, {"celsius": 350, "log10_per_second": {"r²SCAN+rVV10": 3.1, "HSE06-D3(BJ)": 2.1, "rev-vdW-DF2": 2.1, "RPBE": -1.4, "ωB97M-V": 1.9}, "spread_in_decades": 1.2}]}, {"of": "From the adsorbed complex over the saddle. The molecule can desorb instead, so this doesn't rank gases by how readily they react. The products lie above this saddle, so the whole step can be far slower.", "rates": [{"celsius": 150, "log10_per_second": {"r²SCAN+rVV10": 8.5, "HSE06-D3(BJ)": 8.3, "rev-vdW-DF2": 9.2, "RPBE": null, "ωB97M-V": 7.2}, "spread_in_decades": 2.0}, {"celsius": 250, "log10_per_second": {"r²SCAN+rVV10": 9.3, "HSE06-D3(BJ)": 9.1, "rev-vdW-DF2": 9.9, "RPBE": null, "ωB97M-V": 8.3}, "spread_in_decades": 1.6}, {"celsius": 350, "log10_per_second": {"r²SCAN+rVV10": 9.9, "HSE06-D3(BJ)": 9.7, "rev-vdW-DF2": 10.4, "RPBE": null, "ωB97M-V": 9.0}, "spread_in_decades": 1.4}]}, {"of": "Backwards from the path's end over the saddle. The molecule can desorb instead, so this doesn't rank gases by how readily they react.", "rates": [{"celsius": 150, "log10_per_second": {"r²SCAN+rVV10": null, "HSE06-D3(BJ)": 11.8, "rev-vdW-DF2": null, "RPBE": null, "ωB97M-V": 11.3}}, {"celsius": 250, "log10_per_second": {"r²SCAN+rVV10": null, "HSE06-D3(BJ)": 11.9, "rev-vdW-DF2": null, "RPBE": null, "ωB97M-V": 11.6}}, {"celsius": 350, "log10_per_second": {"r²SCAN+rVV10": null, "HSE06-D3(BJ)": 12.0, "rev-vdW-DF2": null, "RPBE": null, "ωB97M-V": 11.7}}]}]}, "states": {"about": "All of these are r²SCAN+rVV10's, unless a key names another method. An atom's number is its place in the cell, and a bonded neighbour is any atom within about 1.3 times the sum of the covalent radii, which at a saddle can be a mere contact. Energies count from the surface before the step, with any arriving gas far away. An imaginary wavenumber is from DFT's curvature along a direction that the optimiser's model gave, so its size is a lower limit. Stiff vibrations are the harmonic ones above 1300 cm⁻¹, of the atoms around the reacting bonds alone. A slab's gap and edges are those of the whole thin slab at its k-points, surface states and underside included, so they aren't the material's own. Where a molecule has no bound empty level, its LUMO is a state of its box. The dipole is the whole cell's, and is positive where its positive end is on top.", "in_order": [{"state": "the surface before the step", "is": "a minimum", "lengths_Å": {"F175–Hf13": 1.88}, "bonded_neighbours_Å": {"Hf13": "F174 1.88, F175 1.88, F153 2.07, F76 2.08, F77 2.09, F82 2.13", "F175": "Hf13 1.88"}, "bader_charges_e": {"Hf13": 2.89, "F175": -0.68}, "gap_eV": {"r²SCAN+rVV10": 6.02, "HSE06-D3(BJ)": 7.61}, "band_edges_from_the_vacuum_eV": {"r²SCAN+rVV10": {"highest_filled": -10.51, "lowest_empty": -4.49}, "HSE06-D3(BJ)": {"highest_filled": -11.7, "lowest_empty": -4.09}}, "dipole_e_Å": -0.11}, {"state": "the arriving gas", "is": "a molecule of HCl", "lengths_Å": {"H196–Cl197": 1.28}, "stiff_vibrations_per_cm": [2969], "bonded_neighbours_Å": {"H196": "Cl197 1.28", "Cl197": "H196 1.28"}, "bader_charges_e": {"H196": 0.29, "Cl197": -0.29}, "homo_lumo_gap_eV": {"r²SCAN+rVV10": 7.77, "HSE06-D3(BJ)": 8.29}}, {"state": "the adsorbed complex", "is": "a minimum off the path, the lowest that was found with the gas whole, which may lie at another site", "energy_eV": -0.52, "lengths_Å": {"H196–Cl197": 1.33, "Cl197–Hf33": 2.89, "H196–F178": 1.56}, "stiff_vibrations_per_cm": [2316], "bonded_neighbours_Å": {"Hf33": "F82 2.02, F145 2.05, F83 2.06, F81 2.08, F156 2.08, F158 2.09, F74 2.13, Cl197 2.89", "F178": "Hf29 1.96", "H196": "Cl197 1.33", "Cl197": "H196 1.33, Hf33 2.89"}, "bader_charges_e": {"Hf33": 2.95, "F178": -0.71, "H196": 0.45, "Cl197": -0.39, "sum over the atoms from the gas": 0.06}, "gap_eV": {"r²SCAN+rVV10": 5.02, "HSE06-D3(BJ)": 6.2}, "dipole_e_Å": -0.05, "other_bonds_since_the_reactants": "Hf33–Cl197 formed"}, {"state": "the path's start", "is": "a minimum", "energy_eV": -0.3, "lengths_Å": {"Cl197–Hf13": 2.91, "H196–F175": 2.37, "H196–Cl197": 1.29, "F175–Hf13": 1.9}}, {"state": "the saddle", "is": "a saddle", "energy_eV": -0.11, "lengths_Å": {"Cl197–Hf13": 2.63, "H196–F175": 1.28, "H196–Cl197": 1.45, "F175–Hf13": 2.05}, "angles_deg": {"H196–Cl197–Hf13": 63, "F175–Hf13–Cl197": 66, "Cl197–H196–F175": 143, "Hf13–F175–H196": 88}, "imaginary_wavenumber_per_cm": 307, "stiff_vibrations_per_cm": [1514], "bonded_neighbours_Å": {"Hf13": "F174 1.87, F175 2.05, F77 2.06, F82 2.10, F153 2.11, F76 2.11, Cl197 2.63", "F175": "Hf13 2.05", "H196": "Cl197 1.45", "Cl197": "H196 1.45, Hf13 2.63"}, "bader_charges_e": {"Hf13": 2.87, "F175": -0.7, "H196": 0.54, "Cl197": -0.51}, "gap_eV": {"r²SCAN+rVV10": 5.19, "HSE06-D3(BJ)": 6.36}, "dipole_e_Å": 0.08}, {"state": "the path's end", "is": "a minimum", "energy_eV": -0.23, "lengths_Å": {"Cl197–Hf13": 2.45, "H196–F175": 0.98, "H196–Cl197": 1.91, "F175–Hf13": 2.25}, "stiff_vibrations_per_cm": [2978], "bonded_neighbours_Å": {"Hf13": "F174 1.87, F77 2.06, F82 2.10, F153 2.10, F76 2.12, F175 2.25, Cl197 2.45", "F175": "H196 0.98, Hf13 2.25", "H196": "F175 0.98", "Cl197": "Hf13 2.45"}, "bader_charges_e": {"Hf13": 2.85, "F175": -0.74, "H196": 0.72, "Cl197": -0.63}, "gap_eV": {"r²SCAN+rVV10": 4.71, "HSE06-D3(BJ)": 5.82}, "dipole_e_Å": 0.07}, {"state": "the surface after the step", "is": "a minimum", "lengths_Å": {"Cl197–Hf13": 2.32}, "bonded_neighbours_Å": {"Hf13": "F174 1.87, F153 2.06, F76 2.07, F77 2.08, F82 2.12, Cl197 2.32", "Cl197": "Hf13 2.32"}, "bader_charges_e": {"Hf13": 2.81, "Cl197": -0.61}, "gap_eV": {"r²SCAN+rVV10": 4.66, "HSE06-D3(BJ)": 5.75}, "band_edges_from_the_vacuum_eV": {"r²SCAN+rVV10": {"highest_filled": -9.14, "lowest_empty": -4.48}, "HSE06-D3(BJ)": {"highest_filled": -9.82, "lowest_empty": -4.07}}, "dipole_e_Å": -0.09}, {"state": "the leaving gas", "is": "a molecule of HF", "lengths_Å": {"H196–F175": 0.92}, "stiff_vibrations_per_cm": [4093], "bonded_neighbours_Å": {"F175": "H196 0.92", "H196": "F175 0.92"}, "bader_charges_e": {"F175": -0.72, "H196": 0.72}, "homo_lumo_gap_eV": {"r²SCAN+rVV10": 9.74, "HSE06-D3(BJ)": 10.74}}]}, "structures": {"about": "Positions in Å of the reacting groups and the atoms that hold them, with the vacuum along +z. The minima and saddles are r²SCAN+rVV10's. The slab is periodic in its plane, so two bonded atoms may be printed a cell apart.", "the path's start": "Hf13 6.34 10.30 19.50; F76 5.60 12.02 18.53; F77 7.30 10.39 17.65; F82 4.83 9.59 18.18; F153 6.93 8.33 19.11; F174 7.77 11.32 20.19; F175 4.90 10.56 20.71; H196 5.99 9.52 22.55; Cl197 6.94 8.88 21.98", "the saddle": "Hf13 6.30 10.29 19.48; F76 5.61 12.04 18.51; F77 7.32 10.51 17.70; F82 4.78 9.55 18.24; F153 7.04 8.38 18.96; F174 7.78 11.00 20.39; F175 4.86 11.07 20.70; H196 4.91 9.98 21.37; Cl197 5.56 8.68 21.43", "the path's end": "Hf13 6.30 10.28 19.48; F76 5.60 12.03 18.51; F77 7.32 10.49 17.70; F82 4.77 9.59 18.22; F153 7.07 8.40 18.95; F174 7.71 11.17 20.35; F175 4.70 11.30 20.67; H196 4.65 10.55 21.30; Cl197 5.58 8.88 21.36", "the deeper bound state": "Hf13 6.43 10.35 19.52; F76 5.46 11.94 18.45; F77 7.38 10.49 17.67; F82 4.88 9.59 18.19; F153 6.93 8.27 18.97; F174 6.96 11.89 20.46; F175 8.47 9.91 20.05; H196 9.29 9.75 19.44; Cl197 5.10 9.48 21.22"}, "notes_on_the_results": {"doubts": ["In the adsorbed complex, from which the barrier counts, the gas is bonded to Hf33 and not to the reacting site. It binds there by 0.52 eV in r²SCAN+rVV10, so much of that value may be its release, and not the reaction's own barrier."]}, "run_times": ["search for a molecule's low forms with the learned potential OrbMol-v2, 2 runs (2 atoms): 9 to 16 s each on 8 vCPUs (AMD EPYC).", "search for the step's paths with the learned potential PET-MAD and D3(BJ) (197 atoms): 6,502 s on 16 vCPUs (Intel Xeon).", "r²SCAN+rVV10 relaxation, with the learned potential PET-MAD choosing the steps, 12 runs (195 to 197 atoms): 158 to 694 s each on 16 vCPUs (AMD EPYC, AMD EPYC 9755, Intel Xeon, Intel Xeon 6975P-C, Intel Xeon Platinum 8259CL).", "r²SCAN+rVV10 single point, with a search for lower electronic states, 15 runs (195 to 197 atoms): 267 to 663 s each on 16 vCPUs (AMD EPYC, AMD EPYC 9755, Intel Xeon, Intel Xeon 6975P-C).", "r²SCAN+rVV10 relaxation of a molecule in the DFT code, with the learned potential PET-MAD choosing the steps, 3 runs (2 atoms): 9 to 19 s each on 8 vCPUs (AMD EPYC, AMD EPYC 9755).", "r²SCAN+rVV10 single point of a molecule in the DFT code, with a search for lower electronic states, 5 runs (2 atoms): 14 to 37 s each on 8 vCPUs (AMD EPYC, AMD EPYC 9755).", "r²SCAN+rVV10 search for saddles and their ends in the DFT code, with the learned potential PET-MAD choosing the steps (197 atoms): 2,384 s on 16 vCPUs (AMD EPYC).", "rev-vdW-DF2 single point of a molecule in the DFT code, with a search for lower electronic states, 4 runs (2 atoms): 14 to 21 s each on 8 vCPUs (AMD EPYC).", "RPBE single point of a molecule in the DFT code, with a search for lower electronic states, 4 runs (2 atoms): 8 to 9 s each on 8 vCPUs (AMD EPYC).", "HSE06-D3(BJ) single point of a molecule in the DFT code, with a search for lower electronic states, 4 runs (2 atoms): 13 to 19 s each on 8 vCPUs (AMD EPYC).", "ωB97M-V single point of a molecule in the DFT code, with a search for lower electronic states, 4 runs (2 atoms): 36 to 66 s each on 8 vCPUs (AMD EPYC).", "rev-vdW-DF2 single point, with a search for lower electronic states, 4 runs (195 to 197 atoms): 122 to 217 s each on 16 vCPUs (AMD EPYC, AMD EPYC 9755, Intel Xeon, Intel Xeon 6975P-C).", "RPBE single point, with a search for lower electronic states, 4 runs (195 to 197 atoms): 139 to 186 s each on 16 vCPUs (AMD EPYC, AMD EPYC 9755, Intel Xeon).", "HSE06-D3(BJ) single point, with a search for lower electronic states, 2 runs (195 to 197 atoms): 32 to 42 s each on one H100.", "ωB97M-V single point, with a search for lower electronic states, 2 runs (195 to 197 atoms): 105 to 116 s each on one H100.", "rev-vdW-DF2 single points on 4 structures in the DFT code, with a search for lower electronic states (197 atoms): 531 s on 16 vCPUs (AMD EPYC).", "RPBE single points on 4 structures in the DFT code, with a search for lower electronic states (197 atoms): 732 s on 16 vCPUs (AMD EPYC 9755).", "HSE06-D3(BJ) single points on 4 structures in the DFT code, with a search for lower electronic states (197 atoms): 152 s on one H100.", "ωB97M-V single points on 4 structures in the DFT code, with a search for lower electronic states (197 atoms): 451 s on one H100.", "r²SCAN+rVV10 force constants by finite differences in the DFT code, 5 runs (195 to 197 atoms): 1,322 to 2,274 s each on 16 vCPUs (AMD EPYC, AMD EPYC 9755, Intel Xeon, Intel Xeon 6975P-C).", "r²SCAN+rVV10 force constants by finite differences in the DFT code, 2 runs (2 atoms): 25 to 41 s each on 8 vCPUs (AMD EPYC).", "search for bound states with the learned potential PET-MAD and D3(BJ) (197 atoms): 697 s on 16 vCPUs (AMD EPYC).", "HSE06-D3(BJ) single point, with a search for lower electronic states, 2 runs (195 atoms): 30 to 31 s each on one H200.", "ωB97M-V single point, with a search for lower electronic states, 2 runs (195 atoms): 111 to 128 s each on one H200.", "search for low forms with the learned potential PET-MAD and D3(BJ) (195 atoms): 2,137 s on 16 vCPUs (AMD EPYC).", "r²SCAN+rVV10 relaxation of a molecule in the DFT code, with the learned potential OrbMol-v2 choosing the steps, 2 runs (2 atoms): 12 to 13 s each on 16 vCPUs (AMD EPYC)."]}